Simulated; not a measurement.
{"formula": "Sc6Se5S", "space_group": "C2/m", "property": "surface energy and work function", "of": {"face": "(1 0 -1)", "termination": "Sc, with Sc4Se5S at 0.25 Å beneath it as cut"}, "method": {"name": "r²SCAN on a slab", "program": "dft", "known_error": "In our r²SCAN tests, work functions were 0.2 eV too low on average and up to 0.7 (37 faces of 16 crystals), and five elements' mean surface energies within 21% of measurement; compounds' are untested."}, "notes": ["The surface stress is rough: in our test on one face of a metal, it went from 0.8 to 1.9 N/m with the mesh and the thickness.", "The cut breaks 11.3 Sc–Se (2.71 to 2.96 Å), 9.0 Sc–Sc (3.46 to 3.51 Å) and 2.3 Sc–S (2.47 Å) bonds per nm², for the two new faces together.", "The slab is bare and stoichiometric. A learned potential (PET-OMat) chose its cut and starting positions, from which r²SCAN relaxed it. A reconstruction may have been missed, and no other thickness was tried."], "structure": {"cell": {"a": 6.66, "b": 11.541, "c": 6.645, "beta": 109.28}, "sites": [["Sc", "4i", 0.2768, 0, 0.7315], ["Sc", "8j", 0.2259, 0.3499, 0.729], ["Se", "2a", 0, 0, 0], ["Se", "4g", 0, 0.3277, 0], ["Se", "4h", 0, 0.166, 0.5], ["S", "2d", 0, 0.5, 0.5]], "relaxed_in": "r²SCAN", "starting_structure": "a calculated one from the Alexandria database", "slab": {"atoms": 48, "thickness_A": 10.9, "surface_cell": {"a": 7.7, "b": 11.54, "gamma": 90.0}}}, "values": {"surface_energy_J_per_m2": 0.6, "work_function_eV": 2.94, "tensile_surface_stress_averaged_over_directions_N_per_m": 2.6, "outer_atoms_move_out_from_slab_middle_A": {"Sc": -0.45}}, "ground_state": {"method": "r²SCAN", "program": "dft", "energy_above_hull_meV_per_atom": 14, "magnetic_order": "none"}, "run_times": {"this_property": ["The learned potential PET-OMat, first guess at the structure, which DFT may not use (12 atoms): 7 s on 4 vCPUs (Intel Xeon).", "The learned potential PET-OMat, screening and relaxations of candidate slabs, 3 runs (at most 112 atoms): from 39 s (1 face) to 4.7 min (17 faces) on 16 vCPUs (AMD EPYC), summing to 6.2 min.", "r²SCAN relaxation in a fixed cell, 2 runs (cell with vacuum): 25 s (24 atoms, 36 k-points, 4 steps) and 28 s (48 atoms, 20 k-points, 5 steps) on 16 vCPUs (AMD EPYC).", "r²SCAN relaxation in a fixed cell (48 atoms, 20 k-points, cell with vacuum, 4 steps): 5 s on one H100 GPU.", "r²SCAN single point, 2 runs: 5.3 min (12 atoms, 840 k-points) and 12 min (48 atoms, 40 k-points, cell with vacuum) on 4 vCPUs.", "r²SCAN single point (12 atoms, 960 k-points): 4 s on one H100 GPU.", "r²SCAN single point, 3 runs: from 31 s (24 atoms, 81 k-points, cell with vacuum) to 70 s (48 atoms, 35 k-points, cell with vacuum) on 16 vCPUs (AMD EPYC), summing to 2.4 min.", "Together these used 3.7 vCPU-hours and 9 s of an H100.", "These runs were for 3 cuts of its faces together."]}}